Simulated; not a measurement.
{"fragment": "TiI4", "formula": "TiI4", "covered_by": "C2H5*, 9 in the cell, or 6.6 a nm²", "face": "γ-TiAl(110)", "about": "Part of a network of reactions for the thermal atomic layer deposition of TiAl on itself. The slab was cut from the crystal at rev-vdW-DF2's lattice (a = 2.808, c = 4.064 Å), and is 8.4 Å thick, with its lowest 57% of atoms held and Al outermost. Its indices are those of the usual four-atom cell, whose a is √2 times that one. In rev-vdW-DF2 it had the lowest surface energy, by only 1 to 3%, of 8 endings of 5 low-index faces that aren't polar, each in its smallest cell, at chemical potentials midway between those of the film's equilibria with its two neighbouring solids. In rev-vdW-DF2's tests of this slab with Cl, CO and an adatom, a finer k-mesh than the energies' moved an energy of adsorption by up to 0.02 eV (1.3%), a wider cell (where the site was the same) by 0.02 eV (1.4%), and more held layers by 0.09 eV (6.0%), where the percentages are of those energies' mean size. The film is taken to be this form of the crystal, though it may grow in another, or be amorphous. The clean slab has no moment in rev-vdW-DF2, but r²SCAN+rVV10 has a magnetic state that is 5 meV an atom lower, which isn't used.", "method": "Plane-wave PAW DFT in our DFT code. rev-vdW-DF2 made the structures and vibrations, from starts that learned potentials proposed, and r²SCAN+rVV10, optB88-vdW and RPBE are single points on those structures. optB88-vdW is close kin to rev-vdW-DF2, so their agreement shows little. RPBE has no dispersion, so it binds large fragments too weakly, to the slab and to each other. A star marks what is adsorbed. Energies are electronic, with no zero-point energy unless they say so. PET-MAD ran with D3 dispersion. The slab is Al48Ti36, with its lowest 48 atoms held, in a cell of 1.37 nm² by 30 Å, with a dipole correction. Its k-mesh is 2×2 shifted for structures and 3×3 for energies, which are extrapolated from a Gaussian smearing of 0.2 eV. Each energy had a search for lower electronic states. rev-vdW-DF2's also tested for a magnet, and the other methods have spin only where it found one. In a bond or a structure the slab's atoms are marked (s) and the layer's (l), and z is from the slab's highest atom under the layer alone. Atoms count as bonded within 1.22 times the sum of their covalent radii plus 0.1 Å, and hollows of different stacking aren't told apart. Wavenumbers are with the slab held still, so by the reduced mass the stretch of a bond to one of its atoms is too low, by up to about half where that atom is much the lighter. The layer is held still too, so the stretch of a heavy atom's bond to one of its light atoms can be several times too low. The layer's copies are spectators, and whatever the equation names is added to them. Every structure has that same count, which stay whole on the slab but are arranged anew, and its energy is taken against the layer alone, as its own search arranged it, which needn't be the lowest way. What is added can squeeze the spectators into the rest of a small cell, which can cost more than on a wide face at this coverage. Only a metal atom that is added, bare or in a complex, may bond to spectators, and not if one of its ligands is their like. Any other bond to one counts as another species, and so as another step. Whether such a layer would form, or last at a process's temperature, isn't tested here.", "the_layer_alone_in_rev-vdW-DF2": {"copies_by_their_bonds": {"C to 1 Al": 7, "C to 1 Al and 2 Ti; H to 1 Ti (×2)": 2}, "it_rebuilds_the_face": "It moves atoms of the slab by up to about 1.4 Å."}, "known_errors": ["Against 9 binding energies of H, O and small molecules on Ru, Rh and Ir, derived from measurements, the mean absolute error was 0.33 eV (29% of the mean size) in rev-vdW-DF2, 0.49 (43%) in r²SCAN+rVV10, 0.33 (29%) in optB88-vdW and 0.29 (25%) in RPBE. In rev-vdW-DF2, all of them were too strong. RPBE's error is mostly that of NH₃ and two alkanes, which it binds too weakly or not at all. In rev-vdW-DF2, 7 differences between them of over 0.2 eV (0.61 on average) were 25% off, and 100% had the right sign. So rev-vdW-DF2 missed our pass mark (0.2 eV and 25%, with differences under 50% off and 85% right in sign). Trends between faces are barely tested. No measured case had a halogen, a precursor or a large ligand, or was on Mo or a compound.", "In all 26 whole reactions that were checked against tabulated enthalpies (of metal halides, carbonyls and RuO₄), all four methods put the way from the gaseous precursor to the film too far uphill, by a mean 1.6 to 1.9 eV a molecule (47% to 57% of the mean size). Their spread doesn't show this error, and how it's shared among the steps is unknown.", "That check is of clean faces. Among spectators only two values were checked, water's binding among O on Ru and CO's barrier to burning among O on Rh (with 0.44 of a layer, against the measured 0.5), and the mean absolute error was 0.18 eV (20% of the mean size) in rev-vdW-DF2, 0.33 (37%) in r²SCAN+rVV10, 0.18 (21%) in optB88-vdW and 0.27 (30%) in RPBE. These are too few for a pass.", "A lower arrangement may exist. A fragment that is no step's reactant has seldom had such a start.", "Of 161 random states and tops on covered faces, a search twice as long from another seed found one lower by over 0.1 eV for 29 (18%), by 1.12 eV at most, and only a higher one for 25. It found one for 1 of the 2 that had none.", "In 14 random cases with no spin in the narrower cells, VASP's r²SCAN+rVV10 gave the saddles' heights over their two ends within 0.008 eV of this program's on average (1.0% of their mean size), and 0.04 eV at worst."], "search": "The learned potential PET-MAD relaxed 112 starts, and then 64 changes to the lowest. The starts brought the free molecule down onto the layer or into a hole in it, or took its poses from the clean face, so a lower form may lie behind a barrier. Some were set aside, as one of the slab's atoms left its site (20 starts); two spectators came within bonding distance (2 starts); a spectator rose out of contact with the slab (1 start). Another learned potential relaxed the lowest again. DFT relaxed 5 of the proposed structures.", "reaction": "TiI4(g) → TiI4*", "its_energy_eV": {"covered": {"rev-vdW-DF2": -0.65, "r²SCAN+rVV10": -0.7, "optB88-vdW": -0.87, "RPBE": 0.29, "range": "1.16 eV, 185% of their mean size (0.22 eV without RPBE)", "signs": "differ, but only by RPBE's"}, "clean": {"rev-vdW-DF2": -0.99, "r²SCAN+rVV10": -0.96, "optB88-vdW": -1.12, "RPBE": -0.17}}, "rise_from_the_clean_face_eV": {"rev-vdW-DF2": 0.34, "r²SCAN+rVV10": 0.26, "optB88-vdW": 0.25, "RPBE": 0.46, "range": "0.21 eV, 64% of their mean size (0.09 eV without RPBE)", "signs": "agree"}, "in_rev-vdW-DF2": {"bonded": "it lies clear of the slab", "bonded_on_the_clean_face": "I to 1 Al (×3)", "bonds_to_the_slab_Å": "none, and the nearest contact is 5.74 Å", "own_bonds_Å": {"Ti1–I2": 2.57, "Ti1–I3": 2.55, "Ti1–I4": 2.57, "Ti1–I5": 2.56}, "bader_charge_e": -0.12, "bader_charges_e": {"Ti1": 1.53, "I2": -0.42, "I3": -0.41, "I4": -0.41, "I5": -0.41}, "work_function_eV": {"the_layer_alone": 4.17, "with_it": 4.71}, "moment_of_the_cell_μB": 0.17, "wavenumbers_cm-1": "12 15 16 19 21 24 48 50 61 63 64 149 305 307 318", "to_the_nearest_spectators_Å": ["I5–H(l) 3.25", "I2–H(l) 3.25", "I5–H(l) 3.25"], "structure_Å": "Ti1 0.00 0.00 5.87; I2 2.18 -0.76 4.75; I3 0.37 0.31 8.38; I4 -1.85 -1.73 5.45; I5 -0.70 2.23 4.81; H(l) -2.63 3.08 2.34; H(l) 4.06 -2.89 3.17; H(l) -0.40 3.55 1.86"}, "notes": ["TiI4* is bound differently on the clean face (I to 1 Al (×3)), so the two faces' values are of unlike states."], "doubts": ["Some of these results are doubtful; see the notes after them."], "notes_on_the_results": {"doubts": ["TiI4*, with the layer, moves an atom of the slab by about 1.38 Å, so it doesn't simply lie on the face as that was cut.", "TiI4* has a moment, but r²SCAN+rVV10 would make the whole slab a magnet. So that method ran without spin, and its energy includes rev-vdW-DF2's change with spin, of -0.00 eV.", "TiI4* has a moment in RPBE that differs from rev-vdW-DF2's by over 2 μB, so that energy may include the slab's own magnetism.", "TiI4* had the program's warning on its electronic state: unconfirmed state.", "TiI4* on the clean face has a moment, but r²SCAN+rVV10 would make the whole slab a magnet. So that method ran without spin, and its energy includes rev-vdW-DF2's change with spin, of -0.06 eV.", "TiI4* on the clean face has a moment in RPBE that differs from rev-vdW-DF2's by over 2 μB, so that energy may include the slab's own magnetism."]}, "run_times": ["a search for a fragment's layers with the learned potential PET-MAD (182 atoms): 8,131 s on 16 vCPUs (AMD EPYC).", "anneals by molecular dynamics, and relaxations with a learned potential, and not DFT (147 atoms): 135 s on one shared H100.", "relaxations with a learned potential, and not DFT, 2 runs (147 to 152 atoms): 2 to 3 s each on one shared H100.", "rev-vdW-DF2 relaxation of a slab in our DFT code, 9 runs (147 to 152 atoms): 289 to 2,432 s each on 16 vCPUs (AMD EPYC, Intel Xeon).", "rev-vdW-DF2 single point on a slab in our DFT code, with a search for lower electronic states, 4 runs (147 to 152 atoms): 63 to 575 s each on 16 vCPUs (AMD EPYC, Intel Xeon).", "a search for a fragment's poses with the learned potential PET-MAD (89 atoms): 401 s on 16 vCPUs (AMD EPYC).", "a search for a fragment's poses among spectators with the learned potential PET-MAD (152 atoms): 1,510 s on 16 vCPUs (AMD EPYC).", "r²SCAN+rVV10 single point on a slab in our DFT code, with a search for lower electronic states, 2 runs (147 to 152 atoms): 253 to 363 s each on 16 vCPUs (AMD EPYC, Intel Xeon).", "optB88-vdW single point on a slab in our DFT code, with a search for lower electronic states (147 atoms): 160 s on 16 vCPUs (Intel Xeon).", "RPBE single point on a slab in our DFT code, with a search for lower electronic states (147 atoms): 67 s on 16 vCPUs (Intel Xeon).", "rev-vdW-DF2 single point on a slab in our DFT code, with a search for lower electronic states (152 atoms): 481 s on 32 vCPUs (AMD EPYC).", "rev-vdW-DF2 force constants of an adsorbate by finite differences in our DFT code (152 atoms): 864 s on 16 vCPUs (AMD EPYC).", "optB88-vdW single point on a slab in our DFT code, with a search for lower electronic states (152 atoms): 798 s on 32 vCPUs (Intel Xeon).", "RPBE single point on a slab in our DFT code, with a search for lower electronic states (152 atoms): 2,568 s on 32 vCPUs (AMD EPYC)."]}